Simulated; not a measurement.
{"formula": "Pd5BiSe", "space_group": "P4/mmm", "property": "electric field gradients and quadrupole couplings", "method": {"name": "r²SCAN", "program": "dft", "known_error": "In our tests on 74 crystals, 83 quadrupole couplings of various elements lay typically 10% from the measured ones, and within 25% four times in five, though small ones can be far off."}, "notes": ["The gradients are for atoms at rest. Vzz is the tensor's principal value of largest size. A coupling is the size of eQVzz/h, for the isotope's tabulated quadrupole moment Q (Stone, IAEA, INDC(NDS)-0833, 2021, and for Bi arXiv:2503.19488). A site's number counts its element's sites in the structure's order. The gradients are calculated with harder PAW data than usual, which can change the gradients at elements other than Bi by about a tenth.", "Spin–orbit coupling is left out, which can move the gradients at and beside Bi. In our tests it moved some heavy elements' by next to nothing, and Bi's in Bi₂Se₃ by over half."], "caution": "Some of these results are doubtful; see the notes after them.", "structure": {"cell": {"a": 4.168, "c": 7.034}, "sites": [["Pd", "1a", 0, 0, 0], ["Pd", "4i", 0, 0.5, 0.2883], ["Bi", "1c", 0.5, 0.5, 0], ["Se", "1b", 0, 0, 0.5]], "relaxed_in": "r²SCAN", "starting_structure": "a calculated one from the Alexandria database"}, "values": {"sites": {"Pd1": {"Vzz_1e21_V_per_m2": null}, "Pd2": {"Vzz_1e21_V_per_m2": null}, "Bi": {"Vzz_1e21_V_per_m2": 1.94, "asymmetry": 0.0, "Vzz_axis": "along c", "isotope": "209Bi", "quadrupole_coupling_size_MHz": 19.8, "highest_NQR_line_MHz": 3.3}, "Se": {"Vzz_1e21_V_per_m2": 8.48, "asymmetry": 0.0}}}, "ground_state": {"method": "r²SCAN", "program": "dft", "energy_above_hull_meV_per_atom": 47, "magnetic_order": "none"}, "notes_on_the_results": {"notes": ["In 10²¹ V/m², Vzz comes out as −3.29 (asymmetry 0.00) at Pd1 and −1.55 (asymmetry 0.74) at Pd2. That isn't given as a value, since it's what is left of large parts that cancel, on which our codes have disagreed.", "At Bi, a coarser mesh of k-points changes the gradient by 23%.", "By Löwdin's projections, Bi's p orbital along the axis of Vzz holds 1.04 electrons, and the two across it 1.03 each on average. These counts move charge from anions to cations, so they compare only between sites with like neighbours, and to about 0.03 electron. In our tests an imbalance of under 0.2 electron followed the gradient poorly.", "At Se, a coarser mesh of k-points may change the gradient by up to a quarter, or by 0.04 × 10²¹ V/m² where it is small."]}, "run_times": {"this_property": ["r²SCAN single point with electric field gradients (7 atoms, 3,136 k-points, 800 eV cutoff): 45 s on 16 vCPUs (Intel Xeon).", "r²SCAN single point with electric field gradients (7 atoms, 1,452 k-points, 800 eV cutoff): 67 s on 4 vCPUs (Intel Xeon).", "r²SCAN single point (7 atoms, 720 k-points): 28 s on 4 vCPUs (Intel Xeon).", "Together these used 18 vCPU-minutes."]}}